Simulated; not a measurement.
{"formula": "BiNbO4", "space_group": "I4_1/a", "property": "effective masses", "method": {"name": "r²SCAN without spin–orbit coupling or phonons, as the bare bands' conductivity masses, averaged over each edge's carriers at 300 K", "program": "The DFT code and BoltzTraP2 26.3.1", "known_error": "Without spin–orbit coupling, masses in compounds of Tl, Pb, Bi, Po or At can be far off, and in our tests on two lead chalcogenides were about four times the measured ones or more."}, "notes": ["A carrier's mass is the harmonic mean over directions.", "The distance to the next band is the least at one k-point, among the states within 0.1 eV of the edge.", "Spin–orbit coupling on its heavy atoms can change the masses markedly.", "Coordinates of k are in the reciprocal axes of the conventional cell.", "The remaining notes are on the crystal's structure and ground state.", "With spin–orbit coupling a gap in r²SCAN is usually too narrow, so it needn't be nearer the real one than the gap without."], "caution": "The crystal's structure or ground state is in some doubt; see the notes after the results.", "structure": {"origin_choice": 2, "cell": {"a": 5.322, "c": 11.342}, "sites": [["Bi", "4a", 0, 0.25, 0.125], ["Nb", "4b", 0, 0.25, 0.625], ["O", "16f", 0.1703, 0.0058, 0.7129]], "relaxed_in": "r²SCAN", "starting_structure": "a calculated one from the Open Quantum Materials Database"}, "values": {"electron_mass_mₑ": 1.2, "electron_masses_by_direction_mₑ": {"in the ab plane": 0.84, "along c": 10}, "electron_density_of_states_mass_mₑ": 5.1, "effective_density_of_conduction_states_at_300_K_per_cm3": 2.9e+20, "conduction_bottom_at": "near k = (0.52, 0.1, 0)", "distance_to_the_next_conduction_band_eV": 0.22, "hole_mass_mₑ": 1.6, "hole_masses_by_direction_mₑ": {"in the ab plane": 1.1, "along c": 7.8}, "hole_density_of_states_mass_mₑ": 4.6, "effective_density_of_valence_states_at_300_K_per_cm3": 2.5e+20, "valence_top_at": "near k = (0.43, 0.4, 0.05)", "distance_to_the_next_valence_band_eV": 0.0}, "ground_state": {"method": "r²SCAN", "program": "dft", "energy_above_hull_meV_per_atom": 25, "magnetic_order": "none"}, "notes_on_the_results": {"notes": ["The remaining notes are on the crystal's structure and ground state.", "The crystal lies 25 meV per atom above another structure of this formula, a measured one (COD 1532718) in space group Pnna.", "Without spin–orbit coupling, a wide gap in r²SCAN of an oxide of Bi is typically within about 10% of the measured edge of absorption."]}, "run_times": {"this_property": ["r²SCAN single point with band energies, 3 runs (12 atoms, 75 k-points): from 6 s (bands at 2 k-points) to 12 s (bands at 107 k-points) on 4 vCPUs (AMD EPYC), summing to 29 s.", "r²SCAN single point with band energies, 4 runs (12 atoms, 75 k-points): from 10 s (bands at 277 k-points) to 15 s (bands at 320 k-points) on 16 vCPUs (AMD EPYC), summing to 50 s.", "BoltzTraP2, band interpolation and Boltzmann transport (12 atoms, 4 bands, 670 irreducible k-points): 40 s on 4 vCPUs (AMD EPYC).", "Together these used 18 vCPU-minutes."]}}